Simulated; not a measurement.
{"series": "XPS lines: the dangling bond left at site 191 in a stack of amorphous HfO₂ on monolayer MoS₂, and in stacks of the same bonding, by the sheet's metal", "what_changes": "the sheet's metal. The atom with the hole differs too, as each member says", "about": "These values are gathered from the members' own records, and the series may have further members that aren't given here. A pair of members is compared in the methods that have both. The methods disagree on it if two put it in opposite orders, each by more than any stated margin, and it's otherwise too close to tell if one is within that margin. Signs are counted likewise. A percentage is null where the mean size is within the margin. Agreement between methods doesn't show that they're right.", "quantities": [{"quantity": "the change that the defect makes in an atom's O 1s binding energy, in eV, with the defect in charge −1", "methods_and_checks": [{"for": ["Mo: a dangling bond on O, backed by three Hf (built at H191), 2.0 Å into the amorphous HfO₂ from interface 1: O155, 0.0 Å from the defect's centre, with bonds to three Hf", "Mo: a dangling bond on O, backed by three Hf (built at H191), 2.0 Å into the amorphous HfO₂ from interface 1: O99, 3.1 Å from the defect's centre, with bonds to two Hf"], "about": "XPS binding energies by ΔSCF in VASP 6.6.1, with plane waves to 420 eV and PAW potentials, in the screened hybrid HSE06, the meta-GGA r²SCAN and the GGA PBEsol, each self-consistent. A binding energy is the total energy with one core electron taken from one atom, less the ground state's, with the atoms held. The valence electrons relax about the hole. The hole is spherical and has no spin, and the other core electrons are frozen, so there are no multiplets, spin–orbit splittings, satellites or widths. The structures were relaxed beforehand in our DFT code's HSE06 with D3(BJ). The runs have the one k-point (¼, ¼, ¼). The electron leaves the cell, and the hole's periodic images are removed by this study's own solution of Komsa and Pasquarello's model, with the layers' calculated optical permittivities. That leaves a lone hole at its nearest interface, with the thick layer on each side going on for ever, and with any layer of under 8.5 Å between them as it is. No layer has free carriers. That model has 0.9 Å of vacuum on each side of the monolayer, which best fitted the calculated potential about holes in such stacks. The defect has the lowest form that a search found near its site, from starts that were built by rule or proposed by learned potentials. It's named as it was built, and its bonds show what it became. Only a few of the added and near atoms have a hole. Most near ones were picked for a bond to an added atom or for the largest change of their potential in our DFT code, so they aren't typical. Each charge has the spin that a search for lower electronic states found in our DFT code, and keeps it with the hole. Of the charges that stayed at the defect, those given are up to three that HSE06 has lowest as the Fermi level crosses the gap of monolayer MoS₂, with the one at its top, and the neutral one of a bare O vacancy. None under −4 was tried, and those over +4 only for some impurities and added protons. The defect's own images are removed by that model too, with static permittivities, and its cell is lined up with the clean stack at the far atoms. Each binding energy is calculated as a difference from the same line in a gas, and put on an absolute scale by the measured O 1s at 539.9 eV in H₂O (as given in Huang, J. Chem. Theory Comput., 20, 7990, 2024). A shift uses no measured value. The valence edge of monolayer MoS₂ is the lone sheet's, at the layer's middle in the clean stack, in each functional's own bands, and a crystal's includes spin–orbit coupling. Its distance from this cell's last filled level is our DFT code's, with r²SCAN's for PBEsol. A measurement from the Fermi level is higher by that level's height over the edge. Against measurements, this study's HSE06 values (r²SCAN's at metals) were off on average by 0.32 eV (28.4%) in 55 shifts of atoms at interfaces or defects (with the right sign in 50 of the 51 of 0.3 eV or more), 0.33 eV (12.1%) in 16 shifts between layers (with the right sign in 16 of the 16 of 0.3 eV or more) and 0.42 eV (42% of a typical shift of 1 eV) in 38 lines counted from another element's or from a metal's Fermi level. Our marks are 25% with nine right signs in ten for each of the first two groups, and 0.5 eV for the third. By those, the first misses. Without GeO₂'s values, whose miss led us to change Ge's PAW file, the first group was 0.29 eV (26.6%) off, and the first misses. 49 more measured values have no calculated one. A measured peak's assignment to a bonding is itself often inferred, and some were measured on another shell, as Ga's and Ge's 3d. Of the shifts in the first two groups, O's 12 were 0.50 eV (32.1%) off. As a test of the frozen core, HSE06's shifts between gas molecules were set against all-electron ΔSCF in PySCF: O 1s was, on average over 15 shifts, 0.02 eV (1%) off. Each value is one atom's, in one small model, and atoms of one bonding differ by a few tenths of an eV in a glass. The core is frozen but for the hole."}, {"for": ["W: a dangling bond on O, backed by three Hf (built at H191), 2.0 Å into the amorphous HfO₂ from interface 1: O110, 3.8 Å from the defect's centre, with bonds to three Hf", "W: a dangling bond on O, backed by three Hf (built at H191), 2.0 Å into the amorphous HfO₂ from interface 1: O155, 0.0 Å from the defect's centre, with bonds to three Hf"], "about": "XPS binding energies by ΔSCF in VASP 6.6.1, with plane waves to 420 eV and PAW potentials, in the screened hybrid HSE06, the meta-GGA r²SCAN and the GGA PBEsol, each self-consistent. A binding energy is the total energy with one core electron taken from one atom, less the ground state's, with the atoms held. The valence electrons relax about the hole. The hole is spherical and has no spin, and the other core electrons are frozen, so there are no multiplets, spin–orbit splittings, satellites or widths. The structures were relaxed beforehand in our DFT code's HSE06 with D3(BJ). The runs have the one k-point (¼, ¼, ¼). The electron leaves the cell, and the hole's periodic images are removed by this study's own solution of Komsa and Pasquarello's model, with the layers' calculated optical permittivities. That leaves a lone hole at its nearest interface, with the thick layer on each side going on for ever, and with any layer of under 8.5 Å between them as it is. No layer has free carriers. That model has 0.9 Å of vacuum on each side of the monolayer, which best fitted the calculated potential about holes in such stacks. The defect has the lowest form that a search found near its site, from starts that were built by rule or proposed by learned potentials. It's named as it was built, and its bonds show what it became. Only a few of the added and near atoms have a hole. Most near ones were picked for a bond to an added atom or for the largest change of their potential in our DFT code, so they aren't typical. Each charge has the spin that a search for lower electronic states found in our DFT code, and keeps it with the hole. Of the charges that stayed at the defect, those given are up to three that HSE06 has lowest as the Fermi level crosses the gap of monolayer WS₂, with the one at its top, and the neutral one of a bare O vacancy. None under −4 was tried, and those over +4 only for some impurities and added protons. The defect's own images are removed by that model too, with static permittivities, and its cell is lined up with the clean stack at the far atoms. Each binding energy is calculated as a difference from the same line in a gas, and put on an absolute scale by the measured O 1s at 539.9 eV in H₂O (as given in Huang, J. Chem. Theory Comput., 20, 7990, 2024). A shift uses no measured value. The valence edge of monolayer WS₂ is the lone sheet's, at the layer's middle in the clean stack, in each functional's own bands, and a crystal's includes spin–orbit coupling. Its distance from this cell's last filled level is our DFT code's, with r²SCAN's for PBEsol. A measurement from the Fermi level is higher by that level's height over the edge. Against measurements, this study's HSE06 values (r²SCAN's at metals) were off on average by 0.32 eV (28.4%) in 55 shifts of atoms at interfaces or defects (with the right sign in 50 of the 51 of 0.3 eV or more), 0.33 eV (12.1%) in 16 shifts between layers (with the right sign in 16 of the 16 of 0.3 eV or more) and 0.42 eV (42% of a typical shift of 1 eV) in 38 lines counted from another element's or from a metal's Fermi level. Our marks are 25% with nine right signs in ten for each of the first two groups, and 0.5 eV for the third. By those, the first misses. Without GeO₂'s values, whose miss led us to change Ge's PAW file, the first group was 0.29 eV (26.6%) off, and the first misses. 49 more measured values have no calculated one. A measured peak's assignment to a bonding is itself often inferred, and some were measured on another shell, as Ga's and Ge's 3d. Of the shifts in the first two groups, O's 12 were 0.50 eV (32.1%) off. As a test of the frozen core, HSE06's shifts between gas molecules were set against all-electron ΔSCF in PySCF: O 1s was, on average over 15 shifts, 0.02 eV (1%) off. Each value is one atom's, in one small model, and atoms of one bonding differ by a few tenths of an eV in a glass. The core is frozen but for the hole."}], "members": [{"member": "Mo: a dangling bond on O, backed by three Hf (built at H191), 2.0 Å into the amorphous HfO₂ from interface 1: O155, 0.0 Å from the defect's centre, with bonds to three Hf", "HSE06": -2.52, "r²SCAN": -2.49, "PBEsol": -2.28}, {"member": "Mo: a dangling bond on O, backed by three Hf (built at H191), 2.0 Å into the amorphous HfO₂ from interface 1: O99, 3.1 Å from the defect's centre, with bonds to two Hf", "HSE06": -0.23, "r²SCAN": -0.21, "PBEsol": -0.19}, {"member": "W: a dangling bond on O, backed by three Hf (built at H191), 2.0 Å into the amorphous HfO₂ from interface 1: O110, 3.8 Å from the defect's centre, with bonds to three Hf", "HSE06": -0.33, "r²SCAN": -0.31, "PBEsol": -0.29}, {"member": "W: a dangling bond on O, backed by three Hf (built at H191), 2.0 Å into the amorphous HfO₂ from interface 1: O155, 0.0 Å from the defect's centre, with bonds to three Hf", "HSE06": -2.54, "r²SCAN": -2.51, "PBEsol": -2.3}], "agreement": {"margin": 0.1, "all methods": {"on_each_member's_sign": {"agree": 4, "disagree": 0}, "on_each_pair's_order": {"agree": 4, "disagree": 0, "too_close_to_tell": 2}}, "r²SCAN against HSE06": {"on_each_member's_sign": {"agree": 4, "disagree": 0}, "on_each_pair's_order": {"agree": 4, "disagree": 0, "too_close_to_tell": 2}, "mean_difference": 0.025, "mean_absolute_difference_as_percent_of_the_mean_size": 1.8, "mean_absolute_difference_in_changes_between_members_as_percent_of_their_mean_size": 0.4}, "PBEsol against HSE06": {"on_each_member's_sign": {"agree": 4, "disagree": 0}, "on_each_pair's_order": {"agree": 4, "disagree": 0, "too_close_to_tell": 2}, "mean_difference": 0.14, "mean_absolute_difference_as_percent_of_the_mean_size": 10.0, "mean_absolute_difference_in_changes_between_members_as_percent_of_their_mean_size": 8.8}}}]}